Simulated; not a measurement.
{"formula": "Hf3Zn7Al2", "space_group": "R-3m", "property": "plasma frequency and Fermi velocity", "method": {"name": "r²SCAN", "program": "The DFT code and BoltzTraP2 26.3.1", "known_error": "In our tests on 28 metals, its plasma frequencies missed the measured ones by 13% in the median and were mostly too high, most of all in the magnets Fe and FeSn, at 1.7 and 2.6 times the measured."}, "notes": ["BoltzTraP2 interpolated the bands from 826 irreducible k-points. The sums over the Fermi surface are at 300 K, without spin–orbit coupling. The plasma frequency is Drude's, unscreened. All electrons are taken to have one mean free path λ, which isn't calculated. Correlations that make electrons heavier are left out.", "These are the figures of the magnetic order that is given, and can change much with that order."], "caution": "The crystal's structure or ground state is in some doubt; see the notes after the results.", "structure": {"cell": {"a": 5.167, "c": 24.597}, "sites": [["Hf", "3a", 0, 0, 0], ["Hf", "6c", 0, 0, 0.1417], ["Zn", "3b", 0, 0, 0.5], ["Zn", "18h", 0.163, 0.837, 0.248], ["Al", "6c", 0, 0, 0.3347]], "relaxed_in": "r²SCAN", "starting_structure": "a calculated one from the Alexandria database"}, "values": {"plasma_frequency_eV": 2.96, "rms_fermi_velocity_1e5_m_per_s": 3.89, "resistivity_times_mean_free_path_1e-16_ohm_m2": 24.4, "lowest_plasma_frequency_eV": 2.75, "highest_plasma_frequency_eV": 3.06, "resistivity_times_mean_free_path_along_best_axis_1e-16_ohm_m2": 22.9, "resistivity_times_mean_free_path_along_worst_axis_1e-16_ohm_m2": 28.0, "spin_polarisation_of_current_percent": 2}, "ground_state": {"method": "r²SCAN", "program": "dft", "energy_above_hull_meV_per_atom": 71, "magnetic_order": "ferrimagnetic", "kind_of_order_is_decided_in_this_method": false}, "notes_on_the_results": {"notes": ["The plasma frequency is 3.06 eV in the ab plane and 2.75 along c, with a root mean square of 2.96.", "The resistivity times λ is 22.9 × 10⁻¹⁶ Ω m² in the ab plane and 28.0 along c, with a harmonic mean of 24.4.", "The mean plasma frequency is 2.12 eV for the majority spin and 2.07 eV for the minority spin, which add in squares. In these sums the two spins have 0.21 and 0.14 states per eV and atom, with root-mean-square velocities of 3.59 and 4.30 × 10⁵ m/s. With one relaxation time, the current's spin polarisation is 2%, in favour of the majority spin.", "The remaining notes are on the crystal's structure and ground state.", "The magnetic order is undecided, since the lowest states are too close to rank with confidence. DFT often gives a metal weak moments that the real one lacks, so this one's may not be real."]}, "run_times": {"this_property": ["r²SCAN single point with band energies, 7 runs (12 atoms, 500 k-points, spin-polarised): from 23 s (bands at 58 k-points) to 1.8 min (bands at 320 k-points) on 16 vCPUs, summing to 6.0 min.", "BoltzTraP2, band interpolation and Boltzmann transport, 4 runs (12 atoms, 12 bands): from 4 s (58 irreducible k-points) to 12 s (826 irreducible k-points) on 4 vCPUs (AMD EPYC), summing to 28 s.", "Together these used 99 vCPU-minutes."]}}